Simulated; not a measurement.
{"formula": "Ti2WAu", "space_group": "P4/mmm", "property": "Bader charges", "method": {"name": "r²SCAN, with Bader's analysis of the density", "program": "our DFT code", "known_error": "In our tests on over 100 crystals, our DFT code's and VASP's mean charges of an element differed by 0.01 e in the median, and by about 0.3 e at most, in perchlorates, where our DFT code's match a calculation with all the electrons."}, "notes": ["A Bader charge is not an oxidation state: in a salt it's usually smaller, and in an alloy it also counts how the atoms share the space.", "Our own script averages the atoms' charges, and gives any maximum of the density on a bond between two like atoms of a non-metal or metalloid to those atoms.", "Electrons between the atoms, as in an electride, count as an atom's unless the density has a maximum there.", "The values leave out spin–orbit coupling."], "values": {"mean_charges_e": {"Ti": 1.3, "W": -1.19, "Au": -1.4}, "mean_basin_volumes_Å3": {"Ti": 10.1, "W": 21.7, "Au": 23.3}}, "structure": {"cell": {"a": 3.225, "c": 6.274}, "sites": [["Ti", "2g", 0, 0, 0.2333], ["W", "1c", 0.5, 0.5, 0], ["Au", "1d", 0.5, 0.5, 0.5]], "relaxed_in": "r²SCAN", "starting_structure": "a calculated one from the Alexandria database"}, "ground_state": {"method": "r²SCAN", "program": "our DFT code", "energy_above_hull_meV_per_atom": 36, "magnetic_order": "none"}, "run_times": {"this_property": ["Our DFT code, r²SCAN single point with Bader charges (4 atoms, 3,150 k-points): 21 s on 4 vCPUs (AMD EPYC)."]}}